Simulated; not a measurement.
{"material": "amorphous SiO₂/largely crystalline HfO₂ with an oxide layer of 50% Dy and 50% Lu", "family": "dipole layers between amorphous silica and largely crystalline hafnia", "design": {"dopant": "Lu", "codopant": "Dy", "share": 50}, "added_cations_1e14_per_cm2": {"Dy": 3.63, "Lu": 3.63}, "method": "Learned potentials made this structure. NEP89 quenched the two films, and PET-MAD relaxed them, and then, with every mass set to 25 u, melted the middle of the stack at 5000 K, held it at 3200 K for 4.5 ps, cooled it to 1400 K in 9 ps and then to 100 K, and relaxed it. r²SCAN in our DFT code at 500 eV (PAW, Γ point, dipole correction) then relaxed it for up to 12 steps, towards 0.12 eV/Å. Atoms tagged 0 stayed where the potentials put them, and those tagged 2 moved as one body. The undoped stacks' and crystalline oxides' values were calculated beforehand in our DFT code, with the same PAW files. A threshold shift is the vacuum step of a blank, which is the same stack with a layer of HfO₂, less this stack's. The learned potential is poor for open 4f shells, so it melted Y in place of Dy, and only the DFT relaxation tells the two apart. There Dy is trivalent, with its 4f electrons held in the core, so their levels are left out of the gap.", "check_against_measurements": "This method missed its check: for six elements, differences between mean shifts were 0.32 V off, where 0.25 was allowed and predicting no change gives 0.44. That supports a large change's direction, and not its size. The other quantities are unchecked. Measured with Dy alone, in other stacks: about −0.25 V from a 1 nm cap, of which an unknown share reached the interface (Van Elshocht et al., Journal of Vacuum Science and Technology B 27, 209, 2009). No measured shift was compared for Lu.", "limits": "There is no silicon channel, gate metal or fixed charge, and the layer was put at the interface by hand. The potentials have no explicit long-range electrostatics. PET-MAD's energies favour large dipoles more than r²SCAN's do, so it probably exaggerates differences between layers. The slab's free faces can set its gap. The melt's height is fixed by an assumed volume for each oxide, which the added thickness mostly repeats.", "note": "This is one small glass. Its step scatters from glass to glass by 0.6 to 1.2 V, depending on the layer, so only the mean of many is a prediction. A state's shares are as our DFT code divides it among the atoms, and another division would give other shares.", "caution": "Some of these results are doubtful; see the notes after them.", "zero_of_the_shifts": "The blank only adds HfO₂ to HfO₂, which should shift nothing, yet its vacuum step lies 0.26 ± 0.05 V from that of the stack with no layer, for an unknown cause. So the zero of these shifts is unsure by about that much, and those from the blank were mostly more negative than the measured ones.", "threshold_shift_of_all_cells_V": {"mean": -0.386, "standard_error": 0.072, "cells": 128, "mean_from_the_stack_with_no_layer": -0.121}, "r2SCAN": {"vacuum_step_hafnia_less_silica_eV": -1.515, "slab_gap_eV": 3.774, "highest_filled_state_shares": {"O": 0.89, "Si": 0.02, "Hf": 0.0, "Dy": 0.0, "Lu": 0.09}, "lowest_empty_state_shares": {"O": 0.4, "Si": 0.0, "Hf": 0.6, "Dy": 0.0, "Lu": 0.0}, "threshold_shift_V": -0.326, "largest_force_left_eV_per_angstrom": 0.281, "dopants": {"Dy": {"effective_coordination_number": 5.49, "oxygen_bond_angstrom": 2.275, "share_of_its_oxygens_on_Si": 0.38, "share_of_its_oxygens_on_Hf": 0.67}, "Lu": {"effective_coordination_number": 5.48, "oxygen_bond_angstrom": 2.215, "share_of_its_oxygens_on_Si": 0.53, "share_of_its_oxygens_on_Hf": 0.53}}, "Si_O_Si_bridges": 40, "oxygens_on_one_Si": 17, "O_O_bonds": 0}, "structure_from_the_learned_potentials": {"cell_angstrom": [10.5, 10.5, 29.0], "elements": "O Si O Si O O Si Si O Si O Si O O O O Si O O O O Si Si O O O Si O O O O O Si O O O O Si O O O O Si O O Si Si Si O O O Si O O Si O O O O O O Si Si O O O O O Si Si Si Si O Hf O O Hf O O O Hf Hf O O O Hf O Hf O Hf O O Hf O O O O Hf O O O O O Hf Hf O O Hf Hf O O Hf Hf O Hf O O Hf O O O O O O O O Hf O Hf O Hf O O O O O O Hf O O O Hf Hf Hf O O O O O Dy O O Dy O O Dy O Lu O Lu Dy O Lu Lu", "tags": "00111000011111000101011110011001010101110110101111110011011000000000001111222222211212111121222212111111212122222222212111122221112212121111211111111111111111111111", "positions_angstrom": [[10.264, 2.8, 5.312], [2.263, 7.018, 6.857], [1.527, 4.375, 12.428], [5.963, 2.797, 15.814], [2.67, 6.057, 10.757], [3.798, 2.827, 8.102], [10.419, 5.594, 7.352], [8.931, 3.667, 5.821], [3.517, 6.931, 5.854], [4.178, 8.869, 13.923], [5.64, 1.972, 9.669], [4.004, 2.276, 9.656], [4.196, 4.793, 12.462], [3.699, 9.804, 12.611], [2.628, 7.058, 8.437], [5.298, 7.05, 7.678], [6.586, 6.3, 8.27], [5.319, 1.343, 15.93], [7.691, 7.498, 8.335], [8.887, 6.128, 10.233], [1.378, 5.684, 6.674], [9.032, 1.134, 10.534], [4.123, 9.934, 11.038], [9.25, 2.574, 9.86], [7.892, 0.432, 9.583], [4.754, 1.205, 6.16], [3.985, 2.627, 6.497], [8.434, 1.178, 12.021], [6.15, 3.329, 14.311], [5.816, 10.239, 8.131], [1.142, 0.468, 5.942], [3.51, 0.742, 10.222], [9.658, 3.0, 8.382], [9.614, 5.422, 18.331], [2.437, 2.69, 5.949], [7.482, 4.296, 11.643], [10.167, 6.987, 8.129], [7.481, 5.715, 10.971], [3.256, 3.379, 10.536], [5.839, 9.108, 13.745], [7.506, 3.908, 5.035], [3.881, 8.503, 10.314], [6.285, 0.482, 9.506], [3.308, 9.922, 7.252], [5.953, 5.431, 18.235], [5.055, 7.336, 6.09], [0.398, 9.49, 9.762], [9.04, 7.334, 9.194], [6.345, 5.82, 9.795], [2.505, 5.041, 15.198], [9.435, 8.749, 9.829], [2.883, 4.638, 11.592], [1.452, 8.335, 6.349], [1.031, 9.946, 8.349], [2.658, 7.457, 10.007], [5.794, 10.145, 10.885], [5.306, 8.948, 5.867], [1.381, 8.409, 10.442], [7.42, 6.977, 12.071], [5.923, 6.235, 5.225], [10.247, 4.506, 8.534], [1.723, 9.815, 6.927], [6.281, 4.722, 5.796], [6.855, 5.044, 7.285], [4.933, 3.802, 5.868], [8.547, 2.899, 7.204], [9.44, 5.187, 6.131], [0.447, 2.175, 7.797], [0.943, 2.064, 6.228], [4.836, 10.209, 6.825], [7.835, 6.524, 13.641], [6.081, 6.652, 17.036], [2.467, 8.106, 18.034], [0.696, 9.422, 18.404], [0.669, 6.453, 23.902], [0.664, 8.895, 23.963], [9.419, 2.507, 23.541], [2.415, 6.502, 21.943], [4.165, 6.452, 23.9], [2.416, 1.254, 21.959], [2.415, 7.748, 23.532], [9.346, 7.867, 16.084], [5.897, 0.008, 18.305], [9.416, 9.227, 22.15], [8.518, 7.987, 14.147], [5.918, 2.507, 23.541], [0.56, 0.137, 20.168], [0.691, 4.127, 18.671], [3.458, 7.448, 13.989], [2.405, 6.806, 19.788], [5.913, 6.506, 21.942], [2.319, 5.551, 18.182], [0.668, 5.089, 22.425], [2.416, 3.972, 22.144], [7.667, 8.895, 23.965], [0.667, 3.651, 23.96], [4.23, 0.113, 20.275], [9.416, 7.75, 23.534], [2.329, 3.06, 18.114], [0.698, 7.937, 19.91], [0.321, 6.652, 15.621], [4.601, 2.715, 19.366], [9.305, 0.231, 18.272], [9.435, 6.748, 19.832], [4.166, 10.341, 22.441], [7.69, 0.105, 20.307], [9.419, 6.502, 21.946], [3.962, 4.248, 18.209], [7.668, 10.343, 22.444], [5.918, 3.977, 22.146], [7.668, 1.209, 23.918], [2.417, 2.504, 23.541], [0.666, 10.341, 22.442], [9.42, 3.973, 22.142], [7.67, 5.089, 22.423], [0.67, 1.208, 23.918], [4.164, 8.893, 23.962], [5.983, 1.382, 19.868], [4.168, 1.207, 23.917], [5.878, 7.968, 18.082], [4.14, 5.359, 20.164], [4.172, 7.937, 20.011], [0.558, 2.783, 20.146], [5.918, 9.231, 22.154], [7.67, 3.652, 23.956], [5.917, 1.258, 21.959], [5.916, 7.749, 23.532], [0.113, 9.441, 16.392], [4.089, 9.383, 18.595], [2.456, 0.049, 18.25], [4.166, 5.088, 22.424], [2.415, 9.227, 22.15], [7.668, 5.382, 20.259], [9.417, 1.254, 21.96], [6.461, 6.188, 14.344], [7.665, 6.454, 23.896], [10.46, 0.337, 10.561], [9.453, 1.559, 19.806], [0.732, 5.426, 20.308], [9.739, 2.807, 17.969], [4.166, 3.65, 23.957], [5.93, 6.675, 19.917], [6.146, 10.144, 15.552], [7.696, 9.356, 18.618], [7.645, 6.563, 16.679], [4.888, 3.819, 16.484], [7.616, 7.885, 20.026], [7.689, 9.372, 16.571], [9.903, 2.847, 14.723], [8.089, 3.156, 13.307], [4.665, 6.542, 16.318], [9.384, 8.113, 18.225], [2.456, 1.587, 19.77], [8.956, 5.344, 13.726], [7.414, 2.785, 16.591], [9.226, 1.401, 16.156], [7.662, 0.508, 14.484], [4.615, 5.173, 14.394], [7.604, 2.583, 19.63], [2.475, 6.969, 15.955], [7.648, 9.631, 12.723], [4.161, 9.434, 15.483], [7.888, 4.191, 18.22], [0.591, 4.692, 14.254]]}, "structure_after_r2SCAN": {"cell_angstrom": [10.5, 10.5, 29.0], "elements": "O Si O Si O O Si Si O Si O Si O O O O Si O O O O Si Si O O O Si O O O O O Si O O O O Si O O O O Si O O Si Si Si O O O Si O O Si O O O O O O Si Si O O O O O Si Si Si Si O Hf O O Hf O O O Hf Hf O O O Hf O Hf O Hf O O Hf O O O O Hf O O O O O Hf Hf O O Hf Hf O O Hf Hf O Hf O O Hf O O O O O O O O Hf O Hf O Hf O O O O O O Hf O O O Hf Hf Hf O O O O O Dy O O Dy O O Dy O Lu O Lu Dy O Lu Lu", "tags": "00111000011111000101011110011001010101110110101111110011011000000000001111222222211212111121222212111111212122222222212111122221112212121111211111111111111111111111", "positions_angstrom": [[10.264, 2.8, 5.312], [2.263, 7.018, 6.857], [1.499, 4.409, 12.292], [6.089, 2.91, 15.485], [2.725, 6.095, 10.741], [3.798, 2.827, 8.102], [10.419, 5.594, 7.352], [8.931, 3.667, 5.821], [3.517, 6.931, 5.854], [4.302, 8.984, 13.985], [5.661, 1.979, 9.649], [4.024, 2.278, 9.644], [4.199, 4.777, 12.393], [3.793, 9.868, 12.655], [2.628, 7.058, 8.437], [5.298, 7.05, 7.678], [6.586, 6.3, 8.27], [5.332, 1.505, 15.389], [7.691, 7.498, 8.335], [8.835, 6.302, 10.382], [1.378, 5.684, 6.674], [9.08, 1.116, 10.458], [4.168, 9.964, 11.062], [9.29, 2.574, 9.855], [7.919, 0.444, 9.51], [4.754, 1.205, 6.16], [3.985, 2.627, 6.497], [8.486, 1.163, 11.929], [6.301, 3.603, 14.052], [5.816, 10.239, 8.131], [1.142, 0.468, 5.942], [3.543, 0.756, 10.244], [9.658, 3.0, 8.382], [9.881, 5.593, 17.952], [2.437, 2.69, 5.949], [7.661, 4.149, 11.435], [10.167, 6.987, 8.129], [7.448, 5.639, 10.992], [3.257, 3.385, 10.492], [5.938, 9.205, 13.804], [7.506, 3.908, 5.035], [3.898, 8.541, 10.334], [6.309, 0.496, 9.482], [3.308, 9.922, 7.252], [6.301, 5.559, 17.815], [5.055, 7.336, 6.09], [0.422, 9.491, 9.758], [9.038, 7.362, 9.2], [6.351, 5.8, 9.787], [2.527, 5.076, 15.06], [9.448, 8.788, 9.803], [2.887, 4.648, 11.514], [1.452, 8.335, 6.349], [1.031, 9.946, 8.349], [2.686, 7.487, 9.996], [5.845, 10.161, 10.882], [5.306, 8.948, 5.867], [1.396, 8.411, 10.447], [7.082, 6.682, 12.246], [5.923, 6.235, 5.225], [10.247, 4.506, 8.534], [1.723, 9.815, 6.927], [6.281, 4.722, 5.796], [6.855, 5.044, 7.285], [4.933, 3.802, 5.868], [8.547, 2.899, 7.204], [9.44, 5.187, 6.131], [0.447, 2.175, 7.797], [0.943, 2.064, 6.228], [4.836, 10.209, 6.825], [7.765, 6.555, 13.744], [6.317, 6.739, 16.5], [2.582, 8.34, 17.701], [0.908, 9.659, 18.098], [0.913, 6.681, 23.495], [0.908, 9.122, 23.556], [9.663, 2.734, 23.134], [2.659, 6.73, 21.536], [4.408, 6.679, 23.493], [2.66, 1.482, 21.552], [2.659, 7.976, 23.125], [9.534, 8.056, 15.812], [6.149, 0.221, 17.773], [9.659, 9.455, 21.743], [8.518, 8.034, 13.935], [6.162, 2.734, 23.134], [0.839, 0.371, 19.818], [0.929, 4.3, 18.311], [3.658, 7.527, 14.002], [2.61, 7.064, 19.437], [6.156, 6.734, 21.536], [2.426, 5.81, 17.847], [0.912, 5.317, 22.018], [2.66, 4.2, 21.737], [7.911, 9.122, 23.558], [0.91, 3.879, 23.553], [4.51, 0.32, 19.81], [9.66, 7.978, 23.127], [2.605, 3.33, 17.779], [0.911, 8.166, 19.609], [0.439, 6.802, 15.283], [4.895, 2.975, 18.94], [9.558, 0.404, 17.993], [9.663, 6.912, 19.444], [4.41, 10.569, 22.034], [7.875, 0.292, 19.911], [9.663, 6.73, 21.539], [4.185, 4.61, 17.809], [7.911, 10.57, 22.037], [6.162, 4.205, 21.739], [7.911, 1.437, 23.511], [2.661, 2.732, 23.134], [0.91, 10.569, 22.035], [9.664, 4.2, 21.735], [7.914, 5.316, 22.016], [0.914, 1.435, 23.511], [4.408, 9.121, 23.555], [6.198, 1.604, 19.441], [4.411, 1.435, 23.51], [6.142, 8.156, 17.496], [4.378, 5.6, 19.754], [4.438, 8.147, 19.483], [0.82, 2.991, 19.797], [6.161, 9.459, 21.747], [7.914, 3.879, 23.549], [6.161, 1.486, 21.552], [6.159, 7.977, 23.125], [0.323, 9.683, 16.053], [4.27, 9.568, 18.031], [2.665, 0.285, 17.851], [4.41, 5.316, 22.018], [2.659, 9.455, 21.744], [7.93, 5.577, 19.862], [9.661, 1.481, 21.553], [6.413, 6.48, 14.747], [7.908, 6.682, 23.489], [10.516, 0.351, 10.539], [9.707, 1.794, 19.448], [0.953, 5.641, 19.94], [9.992, 2.954, 17.595], [4.41, 3.878, 23.55], [6.169, 6.859, 19.452], [6.306, 10.358, 15.524], [7.938, 9.537, 18.273], [8.006, 6.786, 16.48], [5.017, 3.904, 16.157], [7.811, 8.068, 19.632], [8.085, 9.681, 16.238], [10.052, 2.888, 14.483], [8.211, 3.109, 13.181], [4.613, 6.452, 16.418], [9.656, 8.33, 17.914], [2.763, 1.82, 19.361], [8.809, 5.338, 13.827], [7.503, 2.782, 16.311], [9.449, 1.353, 15.871], [7.737, 0.694, 14.28], [4.552, 5.234, 14.308], [7.868, 2.777, 19.275], [2.511, 7.043, 15.844], [7.652, 9.742, 12.633], [4.307, 9.508, 15.588], [8.153, 4.344, 17.82], [0.61, 4.772, 14.124]]}, "notes_on_the_results": {"known_limit": "Where our DFT code holds a lanthanide's 4f shell in the core, it uses pslibrary's PAW files with an added f projector. That projector was set by agreement with VASP, so a repeat in VASP isn't wholly independent. "}, "run_times": ["melt and quench of 2 cells with the learned potential PET-MAD, 64 runs (164 atoms): 3,044 to 5,144 s each on 4 vCPUs (AMD EPYC).", "r²SCAN relaxation in our DFT code, 128 runs (164 atoms): 127 to 1,263 s each on 16 vCPUs (AMD EPYC, Intel Xeon).", "HSE06 single point in our DFT code, 4 runs (164 atoms): 567 to 900 s each on 16 vCPUs (AMD EPYC)."]}